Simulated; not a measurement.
{"property": "capture of carriers at a defect's level", "host": "monoclinic HfO₂", "formula": "HfO2", "space_group": "P2_1/c", "defect": "F on a site of O", "symbol": "F_O", "level": "(0/-1)", "lies_on": "site 2 of O's 2 kinds (3 Hf at a mean 2.08 Å in the crystal)", "series": ["Capture at the levels of F_O in monoclinic HfO₂", "Capture at the (0/-1) level of F_O in monoclinic HfO₂, alone and with a neighbouring defect", "Capture at the (0/-1) level of defects on a site of O in monoclinic HfO₂", "Capture at the (0/-1) level of F on an anion's site, in several hosts"], "method": "Every value is calculated by DFT, and not measured, in our plane-wave PAW DFT code. Each is under its method's name: the screened hybrid HSE06; DD-r²SCAN, which is r²SCAN with a share of 1/ε∞ = 0.22 of unscreened exact exchange; the middle-range hybrid HISS; or plain r²SCAN, whose gap is too narrow. The cell has 144 sites, on r²SCAN's lattice, with one mean-value k-point and smooth cutoffs centred on 510 eV (HSE06 and HISS) and 570 eV (DD-r²SCAN and r²SCAN). Each charge's start came from a search of many sites, shapes and spins in r²SCAN and HSE06, on an earlier build. HSE06 relaxed those starts. To find two states that a downhill path joins, one charge's structure is then given the other charge and relaxed. Each method relaxed both states at those spins, and followed each along the line through the minima, with closed shells kept unpolarised. Lower electronic states were searched for at both minima's structures, and not at the other points. The points take a looser SCF tolerance than the default, which moved a test's energy by under 0.2 meV. Where the carrier leaves its orbital on the defect, the difference of the two curves is extended as a straight line. Levels have Kumagai and Oba's correction (Phys. Rev. B 89, 195205), and count from that method's own band edges. The ions beyond the cell are added, as a second vibration that a point charge displaces, to the relaxation energies, Huang–Rhys factors, light, barriers and cross-sections. Cross-sections follow Alkauskas, Yan and Van de Walle (Phys. Rev. B 90, 075202), on each method's anharmonic curves. All take HSE06's electron–phonon coupling with the bands within 26 meV of the edge, uncorrected for the cell's charge, and a point charge's Sommerfeld factor at HSE06's harmonic mean mass. That analysis is by our own code. There is no spin–orbit coupling, dispersion term, vibrational entropy or narrowing of the gap by vibrations.", "lab_check": {"result": "This kind missed most of the marks that were set before it was compared with measurements. Only its levels passed. The figures are HSE06's, mostly for Si, Ge and GaN, and no gate oxide or silicon nitride was checked.", "levels": "Passed in HSE06 and DD-r²SCAN, and missed in the other two. 55 of 57 were found, and missed by 0.13 eV on average (10% of the gap), and by up to 0.67. DD-r²SCAN's missed by 0.13, HISS's by 0.18 and r²SCAN's by 0.28. Differences within a host missed by 0.14 eV, which is 90% of their mean size, though those over 0.2 eV had the right sign in 93% of pairs. The only three in oxides (Ga₂O₃ and ZnO) were all about 0.4 eV too shallow (34 to 71% of their depth). HSE06's gaps of GaN and AlN are 8% too narrow, and the other hybrids' 5 to 16% too wide. Oxides' gaps may be further off.", "relaxation_energies": "Missed. 20 were too large by 0.17 eV on average (53% of the measured mean), as an offset and not a factor, and the other hybrids' were larger still. In GaN about 0.07 eV of that comes from how the measured ones are defined. Changes within a host were good to 28%, and those over 0.1 eV had the right sign in 96% of pairs. Ten phonon energies were 37% too low, largely as they leave out the ions beyond the cell.", "light": "Missed. All 16 energies were too low, by 0.45 eV on average (17%; DD-r²SCAN's missed by 12% and HISS's by 11%) and by up to 1.3 in ZnO, though changes over 0.2 eV within a host all had the right sign. Ten widths in GaN were within 11% on average, but their order was unreliable.", "cross_sections": "Missed badly. 30 of 44 got a value. The 16 that release under three times their relaxation energy were off by a median factor of 10, and by up to 10⁵. The other 14 were off by a median factor of about 6,000, and by up to 10¹⁰ or more, nearly all too low, as were all 7 at attractive centres.", "barriers": "Missed. The cross-sections' own had a value for only 11, which missed by 0.02 eV on average, or as much as their size. Of the 16 classical barriers on the curves, 8 were under 0.1 eV, and the rest were 0.12 to 2.3 eV. So a high barrier or a small cross-section here doesn't show that the real capture is slow."}, "known_error": "A random sample, of 69 levels of 25 defects, was repeated in HSE06 in a cell about twice as large, at one k-point. In gaps over 2 eV the levels moved by 0.3% of the gap on average, the relaxation energies by 1.5% of their mean and the barriers by 5% of theirs. In narrower gaps those were 1.3%, 7% and 27%, the last mostly in a few cases. Cross-sections typically moved under twofold, but at worst by over 10⁵ (in Ge). By the later, fuller set of those repeats, about one in nine distances between the minima, and one in seven Huang–Rhys factors, moved by 10% or more. Searching 26 crossings in all coordinates changed their barriers by about 20% of their mean, and lowered 5 by over 0.1 eV. In a small cell, VASP's HSE06 repeated 172 sums of the two relaxation energies to 0.3% of their mean in the wider gaps, and to 0.5% in the narrower. In one more it ended in another electronic state, and was 55% higher. A barrier that rests on an extended curve is rough. Searching 61 defects again, with three times the random moves, found a lower state at 7 of their 183 stable charges (4%).", "definitions": "Q is the mass-weighted distance along the straight line from the higher charge's minimum (x = 0) to the lower's (x = 1). A charge's relaxation energy is its energy at the other's structure above its own minimum. Its phonon energy is from the cell's curvature along Q about that minimum, and its Huang–Rhys factor counts the phonons in its relaxation. A barrier on the curves is the least classical energy at which the two states meet, with the carrier at its band's edge. Tunnelling or a crossing off the line can make a real activation energy far lower, and a repulsive centre's field adds to it. Marcus's is (released − λ)²/4λ, for the mean relaxation energy λ, where the two are within twofold. A capture is inverted if it releases more than the final charge's relaxation energy. Light's energies are vertical ones, between the level and that band's edge. They're given where they lie in the gap and both charges keep the carrier on the defect, and don't show that it glows. A width is at half height, for a Gaussian. It takes one vibration along the line for all those in the cell, and so is narrower than they would give wherever soft and stiff ones both take part. A cross-section is for direct capture by many phonons alone, into one final structure, and is the coefficient over √(3kT/m), with the density-of-states mass. It leaves out capture through excited or hydrogen-like states, other vibrations, Auger capture and light, so a real one can be far larger. The carrier is taken to be in its band, though many oxides trap holes by themselves. A host's atom between the sites, with an empty site beside it, has sometimes just swung aside by about 1 Å, with its bonds whole. A small v is a vacancy.", "notes_with_values_in_HSE06_unless_they_name_another_method": ["In this host HSE06 traps a hole with no defect, about 0.11 eV from its band's edge. So a defect binds one only by as much as its level is deeper than that.", "Some of these results are doubtful; see the notes after them."], "band_gap_eV": {"HSE06": 5.72, "DD-r²SCAN": 6.58, "HISS": 6.58, "r²SCAN": 4.59}, "level_above_valence_band_eV": {"HSE06": 5.66, "DD-r²SCAN": 6.21, "HISS": 6.44}, "distance_between_the_minima_u½Å": {"HSE06": 2.21, "DD-r²SCAN": 2.32, "HISS": 2.44}, "longest_move_of_an_atom_Å": {"HSE06": 0.13, "DD-r²SCAN": 0.13, "HISS": 0.13}, "part_of_each_relaxation_energy_from_ions_beyond_the_cell_eV": 0.28, "states": [{"charge": 0, "net_spin_μB": 1, "structure_in_HSE06": "One F lies on a 3-fold site of O, with 3 Hf at 2.18 to 2.26 Å and 6 O at 2.48 to 2.78 Å.", "relaxation_energy_eV": {"HSE06": 0.79, "DD-r²SCAN": 0.85, "HISS": 0.91}, "phonon_energy_meV": {"HSE06": 27, "DD-r²SCAN": 28, "HISS": 28}, "Huang_Rhys_factor": {"HSE06": 22.0, "DD-r²SCAN": 23.0, "HISS": 26.0}}, {"charge": -1, "net_spin_μB": 0, "structure_in_HSE06": "One F lies on a 3-fold site of O, with 3 Hf at 2.16 to 2.26 Å and 6 O at 2.47 to 2.78 Å.", "relaxation_is_a_rough_one_from_an_extended_curve_in": "HSE06", "relaxation_energy_eV": {"HSE06": 0.57, "DD-r²SCAN": 0.62, "HISS": 0.66}, "phonon_energy_meV": {"HSE06": 26, "DD-r²SCAN": 27, "HISS": 27}, "Huang_Rhys_factor": {"HSE06": 14.0, "DD-r²SCAN": 16.0, "HISS": 17.0}}], "electron_capture": {"reaction": "F_O(0) + e⁻ → F_O(-1)", "centre": "neutral", "energy_released_eV": {"HSE06": 0.06, "DD-r²SCAN": 0.37, "HISS": 0.14}, "barrier_on_the_curves_eV": {"DD-r²SCAN": 0.04}, "Marcus's_barrier_eV": {"HSE06": 0.14, "DD-r²SCAN": 0.04, "HISS": 0.13}, "absorbed_light_that_frees_the_carrier_eV": {"HSE06": 0.85, "DD-r²SCAN": 1.22, "HISS": 1.04}, "doubts_on_the_cross_section": "A value over 2.7e-14 cm² passes what s-wave scattering allows at 300 K, so it only shows that the capture is very fast.", "direct_multiphonon_cross_section_at_300_K_cm²": {"HSE06": 4.1e-16, "DD-r²SCAN": 3.4e-14, "HISS": 5.7e-16}, "its_range_among_the_hybrids_in_decades": 1.9, "in_HSE06": {"coupling_eV_per_u½Å": 0.07, "coupling_taken_at": "F_O(-1)", "Sommerfeld_factor_at_300_K": 1.0, "coefficient_at_300_K_cm³_per_s": 3.9e-09, "cross_section_cm²": {"150 K": 5.1e-17, "450 K": 1.1e-15}, "its_activation_energy_near_300_K_eV": 0.07}}, "hole_capture": {"reaction": "F_O(-1) + h⁺ → F_O(0)", "centre": "attractive", "energy_released_eV": {"HSE06": 5.66, "DD-r²SCAN": 6.21, "HISS": 6.44}, "barrier_on_the_curves_eV": {"HSE06": "over 2.5", "DD-r²SCAN": "over 2.5", "HISS": "over 2.5"}, "Marcus's_barrier_eV": {"HSE06": "over 2.5", "DD-r²SCAN": "over 2.5", "HISS": "over 2.5"}, "emitted_light_eV": {"HSE06": 4.87, "DD-r²SCAN": 5.36, "HISS": 5.53}, "its_width_at_0_K_eV": {"HSE06": 0.48, "DD-r²SCAN": 0.49, "HISS": 0.5}, "doubts_on_the_cross_section": "In HSE06 the capture releases over three times its relaxation energy, where one vibration gives far too little, and other routes usually take over. An attractive centre often captures much faster through its hydrogen-like states.", "direct_multiphonon_cross_section_at_300_K_cm²": {"HSE06": "under 1e-24", "DD-r²SCAN": "under 1e-24", "HISS": "under 1e-24"}, "in_HSE06": {"coupling_eV_per_u½Å": 0.0073, "coupling_taken_at": "F_O(-1)", "Sommerfeld_factor_at_300_K": 15.0}}, "agreement_between_methods": {"the_level_lies": {"in the gap's upper half": "HSE06, DD-r²SCAN and HISS"}, "the_lower_barrier_on_the_curves_is": {"the electron's": "HSE06, DD-r²SCAN and HISS"}, "the_electron's_capture_is": {"not inverted": "HSE06, DD-r²SCAN and HISS"}, "the_hole's_capture_is": {"inverted": "HSE06, DD-r²SCAN and HISS"}, "range_of_λ_among_the_hybrids_as_percent_of_its_mean": 14}, "atoms_in_HSE06": {"orbital_that_takes_the_carrier": "By Löwdin's projections at x = 0.5 and one k-point, which can make like atoms differ, it has 28% on Hf2 (mostly d), 19% on Hf6 (mostly d) and 16% on Hf4 (mostly d), and 10% on the half of the atoms that is furthest from the defect.", "bonds_and_near_distances_that_change_most_Å_from_0_to_-1": ["Hf2–O7 2.200 → 2.289", "Hf5–O8 2.122 → 2.050", "Hf4–O9 2.152 → 2.223", "Hf4–O11 2.249 → 2.303", "Hf2–F1 2.210 → 2.261", "Hf4–O10 2.185 → 2.231"], "columns": "atom | place at x = 0, in Å from the defect's middle | move to x = 1, in Å | moments at x = 0 and 1, in μB | Bader charges likewise", "nearest_atoms": ["F1 | 0.00 0.00 0.00 | -0.02 0.00 0.00 | 0.01 0.00 | -0.82 -0.82", "Hf1 | -1.28 -1.61 0.72 | 0.01 0.01 0.00 | 0.00 0.00 | 2.79 2.78", "Hf2 | 1.83 1.22 0.21 | 0.00 0.07 -0.05 | 0.31 0.00 | 2.53 2.28", "Hf3 | -0.80 0.69 -2.00 | 0.00 -0.01 0.00 | 0.01 0.00 | 2.77 2.76", "O1 | -2.24 -0.48 -0.93 | -0.01 -0.01 0.00 | 0.00 0.00 | -1.41 -1.41", "O2 | 0.94 1.71 -1.62 | 0.00 -0.04 -0.03 | 0.01 0.00 | -1.38 -1.38", "O3 | -0.47 -0.84 2.53 | 0.00 0.00 0.00 | 0.00 0.00 | -1.36 -1.36", "O4 | 0.43 2.50 1.04 | -0.06 -0.04 0.04 | 0.03 0.00 | -1.37 -1.36", "O5 | 0.50 -2.56 0.92 | 0.00 0.00 0.00 | 0.00 0.00 | -1.36 -1.36", "O6 | 0.38 -0.85 -2.62 | -0.01 -0.02 0.00 | 0.00 0.00 | -1.36 -1.37", "O7 | 2.35 -0.36 1.65 | 0.01 0.00 0.01 | 0.01 0.00 | -1.41 -1.41", "O8 | 3.43 2.16 -0.82 | 0.12 -0.03 -0.03 | 0.06 0.00 | -1.45 -1.44", "Hf4 | 2.12 3.24 -2.35 | 0.01 0.00 0.08 | 0.11 0.00 | 2.71 2.54", "Hf5 | 4.34 0.63 -1.97 | 0.00 -0.01 -0.01 | 0.04 0.00 | 2.76 2.73", "O9 | 1.35 2.56 -4.24 | -0.01 -0.02 0.02 | 0.00 0.00 | -1.36 -1.36", "Hf6 | 3.86 3.66 0.66 | -0.06 -0.02 -0.03 | 0.18 0.00 | 2.65 2.52", "O10 | 3.68 2.11 -3.38 | 0.01 0.00 -0.01 | 0.00 0.00 | -1.41 -1.41", "O11 | 3.20 4.78 -3.58 | 0.02 0.01 0.00 | 0.00 0.00 | -1.41 -1.41"]}, "curves_in_HSE06": {"columns": "x | Q in u½Å | the cell's energy in eV above its own minimum, of F_O(0) | of F_O(-1). Brackets mark a point that the curve leaves out, as one charge's electrons are changing their state there or before it, and a dash one that wasn't obtained.", "points": ["-2.81 | -6.23 | (2.415) | –", "-1.41 | -3.12 | (0.347) | (0.550)", "-0.55 | -1.21 | 0.106 | (0.371)", "0.00 | 0.00 | 0.000 | (0.256)", "0.25 | 0.55 | 0.029 | 0.170", "0.50 | 1.11 | 0.119 | 0.085", "0.75 | 1.66 | 0.277 | 0.023", "1.00 | 2.21 | 0.505 | 0.000", "1.62 | 3.60 | 1.402 | 0.178", "2.13 | 4.71 | 2.480 | 0.622", "2.65 | 5.86 | 3.955 | 1.415", "3.19 | 7.05 | 5.856 | 2.612"]}, "host_crystal": {"primitive_cell_Å": ["5.1136 0.0000 -0.0068", "0.0000 5.1816 0.0000", "-0.8647 0.0000 5.2237"], "supercell_matrix": [[-1, 2, -1], [1, 2, 1], [2, -1, -1]], "nearest_image_Å": 12.4, "means_over_directions_in_r²SCAN": {"optical_permittivity": 4.55, "static_permittivity": 17.6, "mean_longitudinal_optical_phonon_meV": 83}, "masses_of_one_band_and_valley_in_HSE06": {"electron": {"density_of_states": 1.6, "harmonic_mean": 1.3}, "hole": {"density_of_states": 3.1, "harmonic_mean": 2.7}}}, "notes_on_the_results": {"notes_with_values_in_HSE06_unless_they_name_another_method": ["At the other charge's structure F_O(-1) has a lower electronic state than the one whose values are given: by 0.10 eV in DD-r²SCAN (net spin 0 μB) and 0.09 eV in HISS (net spin 0 μB).", "In r²SCAN a carrier spread over the cell on relaxing, so there are no values."]}, "run_times": ["HSE06 relaxation and search for lower electronic states in our DFT code, 3 runs (144 atoms): 32 to 44 s each on one H200.", "HSE06 in our DFT code: both charges' relaxations, the points of both curves, and the searches for lower electronic states (144 atoms): 245 s on one H200.", "HSE06 relaxation of the perfect supercell, and band edges in the primitive cell, in our DFT code (144 atoms): 19 s on one H200.", "HSE06 electron–phonon couplings with the band edges in our DFT code (144 atoms): 62 s on one H200.", "DD-r²SCAN in our DFT code: both charges' relaxations, the points of both curves, and the searches for lower electronic states (144 atoms): 368 s on one H200.", "DD-r²SCAN relaxation of the perfect supercell, and band edges in the primitive cell, in our DFT code (144 atoms): 26 s on one H200.", "HISS in our DFT code: both charges' relaxations, the points of both curves, and the searches for lower electronic states (144 atoms): 348 s on one H200.", "HISS relaxation of the perfect supercell, and band edges in the primitive cell, in our DFT code (144 atoms): 49 s on one H200.", "r²SCAN in our DFT code: both charges' relaxations, the points of both curves, and the searches for lower electronic states (144 atoms): 825 s on 32 vCPUs (AMD EPYC).", "r²SCAN relaxation of the perfect supercell, and band edges in the primitive cell, in our DFT code (144 atoms): 21 s on 32 vCPUs (AMD EPYC)."]}